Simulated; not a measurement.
{"formula": "USbS4", "space_group": "C2/m", "property": "magnetic ground state among collinear orders", "method": {"name": "r²SCAN+rVV10", "program": "dft", "known_error": "On compounds of Ce, Yb and the actinides in our tests, it told rightly whether a magnet has a net moment or is an antiferromagnet in 29 of 41, and gave moments to 30 of 43 that have no magnetic order. Its competing phases and elements may have used any of our builds. Put on one zero, their energies agreed within 0.13 meV per atom in nine of ten, but about one magnetic run in fifty ended in another state."}, "notes": ["The moments are spins alone, and a site's is that within a sphere whose radius is about 0.4 of its atom's shortest bond.", "A label such as S1 counts that element's sites, in the structure's order.", "The values with spin–orbit coupling rest on a further run, with no atom moved and the spins started along c. All the others leave it out. A small change in an actinide's spin doesn't show that the coupling matters little.", "A partly filled 5f shell has several states in r²SCAN, and a calculation can end in one that is up to 0.1 eV per atom above the lowest, with another gap and another ranking of the magnetic orders.", "The moments on uranium are the spins alone, without the orbital moment, which opposes the spin and is usually as large or larger. The real moments on uranium, and their order, may be quite different, or they may vanish.", "r²SCAN puts the filled 5f levels of uranium too high and the empty ones too low, so the real gap may be much wider than r²SCAN's.", "With spin–orbit coupling a gap in r²SCAN+rVV10 is usually too narrow, so it needn't be nearer the real one than the gap without."], "caution": "Some of these results are doubtful; see the notes after them.", "values": {"magnetic_order": "antiferromagnetic", "kind_of_order_is_decided_in_this_method": true, "net_moment_μB_per_formula_unit": 0.0, "site_moments_μB": {"U": [1.21, -1.21], "S1": [0.07, -0.07]}, "with_spin_orbit": {"sizes_of_spin_moments_μB": {"U": 1.09}}, "without_it_on_the_same_k_points": {"sizes_of_spin_moments_μB": {"U": 1.21}}, "list_of_orders": [{"order": "the ground state's order (spins opposed in all of the U–U pairs at 3.98 Å, all at 6.85 Å and half at 6.98 Å)", "energy_meV_per_magnetic_atom": -6.2}, {"order": "spins opposed in all of the U–U pairs at 3.98 Å, none at 6.85 Å and half at 6.98 Å", "energy_meV_per_magnetic_atom": -5.4}, {"order": "spins opposed in none of the U–U pairs at 3.98 Å, all at 6.85 Å and half at 6.98 Å", "energy_meV_per_magnetic_atom": -1.6}, {"order": "spins opposed in none of the U–U pairs at 3.98 Å, none at 6.85 Å and all at 6.98 Å", "energy_meV_per_magnetic_atom": -0.7}, {"order": "parallel spins", "energy_meV_per_magnetic_atom": 0}]}, "structure": {"cell": {"a": 13.374, "b": 3.976, "c": 6.849, "beta": 120.68}, "sites": [["U", "2a", 0, 0, 0], ["Sb", "2d", 0, 0.5, 0.5], ["S", "4i", 0.1214, 0, 0.8045], ["S", "4i", 0.3786, 0, 0.7211]], "relaxed_in": "r²SCAN+rVV10", "starting_structure": "a calculated one from the Alexandria database"}, "ground_state": {"method": "r²SCAN+rVV10", "program": "dft", "energy_above_hull_meV_per_atom": 74}, "notes_on_the_results": {"notes": ["By their coarse meshes of k-points, the list's energies can be several meV off.", "Spins are opposed in all of the U–U pairs at 3.98 Å. The spins form alternating (1 1 −1) layers, 3.4 Å apart.", "This is the lowest state found from 11 collinear starts. The list's distances and energies, per U, are from rougher runs with fewer k-points, on the structure relaxed from parallel spins. With the two compared states relaxed and with the full k-points, this state lies 6.2 meV per U below parallel spins. The list leaves out the state without moments, which lies at +598."]}}